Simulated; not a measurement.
{"formula": "WSe2", "space_group": "P6_3/mmc", "property": "point defect", "of": {"defect": "Si on Se's site"}, "method": {"name": "r²SCAN+rVV10 supercell at one k-point, searched from several starting structures in PBEsol, corrected for its size, and set against HSE06's band edges, with the energies of the states that are stable or nearly so from a larger supercell of 114 atoms", "program": "VASP 6.6.1, with our DFT code for the band edges and the permittivity, and pydefect 0.10.1 for the correction", "known_error": "This sort of defect wasn't checked systematically, but donors' levels deeper than 0.1 eV were 0.4 eV from measured ones on average, and anion vacancies' 0.6 eV; formation energies were 0.5 eV off for Schottky and Frenkel pairs, nearly all in halides, and a like calculation of neutral oxygen vacancies was 0.8 eV off; those tests had no larger supercell."}, "notes": ["Charges from +2 to −2 were calculated, in a supercell of 54 atoms whose images lie 9.9 Å apart. There, at one mean-value k-point, away from Γ, VASP relaxed 18 defect structures with PBEsol, and then, with r²SCAN+rVV10, the best at each charge that the defect held. A relaxation stops, often at its first step in the second functional, once it is predicted to gain under 4 meV more in the first or 8 meV in the second, and that gain is counted. One that runs out of steps may have up to 50 meV left. The size correction (after Kumagai and Oba) uses a static permittivity of 6.4 to 14.6 by axis.", "Only the nearest neighbours are listed, so longer bonds may be left out.", "The remaining notes are on the crystal's structure and ground state.", "The gap in r²SCAN+rVV10 is typically 20 to 30% too narrow, by our tests."], "caution": "Some of these results are doubtful; see the notes after them.", "values": {"host_band_gap_eV": 1.5, "stable_charges": [0, -1, -2], "transition_levels": [{"charges": "0/-1", "above_valence_band_eV": 0.53, "below_conduction_band_eV": 0.97}, {"charges": "-1/-2", "above_valence_band_eV": 1.28, "below_conduction_band_eV": 0.22}], "formation_energy_with_fermi_level_at_valence_band_top_eV": {"0": 2.65, "-1": 3.17, "-2": 4.46}, "formation_energy_with_fermi_level_in_mid_gap_eV": 2.42, "growth_for_these_energies": {"favours_the_defect": "most", "chemical_potentials_from_elements_at_0_K_eV": {"Si": -0.49, "Se": -0.91}, "in_equilibrium_with": ["solid WSi₂ from the Materials Project"]}, "unpaired_electrons": {"0": 0, "-1": 1, "-2": 0}, "capture_of_a_carrier": {"charge_before": 0, "captures": "electron", "zero_phonon_line_eV": 0.97, "relaxation_energy_eV": 0.22, "mean_phonon_energy_meV": 32, "huang_rhys_factor": 6.8, "classical_barrier_to_nonradiative_capture_eV": 0.65, "emission_peak_if_radiative_eV": 0.76, "emission_width_at_300_K_eV": 0.27}}, "structure": {"cell": {"a": 3.3, "c": 13.149}, "sites": [["W", "2c", "1/3", "2/3", 0.25], ["Se", "4f", "1/3", "2/3", 0.6233]], "relaxed_in": "r²SCAN+rVV10", "starting_structure": "a measured one from the Crystallography Open Database"}, "ground_state": {"method": "r²SCAN+rVV10", "program": "our DFT code", "energy_above_hull_meV_per_atom": 0, "magnetic_order": "none"}, "notes_on_the_results": {"notes": ["Aligned by the mean electrostatic potential, HSE06's valence-band top lies 0.18 eV below r²SCAN+rVV10's, and its conduction-band bottom 0.20 eV above r²SCAN+rVV10's, whose gap is 1.12 eV with the supercell's settings. These values leave out spin–orbit coupling, which narrows the ground state's gap by 0.08 eV. Unless it is said below, a deep level stays put while those edges move, so its depth changes by that edge's shift.", "With r²SCAN+rVV10, VASP also relaxed the states that are stable or nearly so in a larger supercell, of 114 atoms whose images lie 14.4 Å apart, and corrected them likewise. That changed their energies by −0.04 eV at 0, −0.07 eV at −1 and −0.06 eV at −2. The results include those changes, while the structures, the relaxation that follows a capture and any other state's energy are the first cell's. Counting from the valence-band top, the first cell alone gave (0/−1) at 0.56 eV; (−1/−2) at 1.27 eV.", "At a charge of −2, it has 3 W at 2.54 Å, where Se had 3 W at 2.53 Å. At a charge of −1, with one unpaired electron and 35% of the atoms' spin on one Si, it has 3 W at 2.47 Å, where Se had 3 W at 2.53 Å. At a charge of 0, it has 3 W at 2.41 Å and 1 Se at 2.91 Å, where Se had 3 W at 2.53 Å, and lies 0.3 Å off the site.", "At a charge of 0 the defect can capture an electron from the conduction-band bottom, which frees 0.97 eV. The atoms then move, by 2.8 amu^½ Å in mass-weighted distance, and give 0.22 eV to phonons, so the emission peaks at 0.76 eV. By the forces that set off that motion, the phonons' mean energy is 32 meV, and so the Huang–Rhys factor is 6.8. That makes the band 0.20 eV wide at half its height in the cold, and 0.27 eV at 300 K. The two states' parabolas cross 0.65 eV up, which is the classical barrier to capture without light. Any error in HSE06's gap passes into these energies. Stiff modes rule the phonons' mean energy, so the Huang–Rhys factor is a lower bound. In our tests in GaN, this method's emission peaks were 0.15 to 0.9 eV too low.", "That near the conduction-band bottom, and at so high a charge, (−1/−2) may not lie in the gap at all, given the error of the correction for the cell's size.", "These numbers aren't settled, and are only for information. With the Fermi level at the valence-band top, the formation energy came out at 4.00 eV at a charge of +2.", "The functionals r²SCAN+rVV10 and HSE06 agree that this defect can turn negative (an acceptor level), and that it is stable at a charge of 0, −1 and −2. A level counts here however deep it is, and needn't dope the crystal. Of the levels that can be compared, (0/−1) differs most: r²SCAN+rVV10 and HSE06 put it 35% and 44% of the way up their gaps, and differ by 9% of the gap. These results aren't independent: the hybrid starts from r²SCAN+rVV10's structures and spins and tries no other charge, and r²SCAN+rVV10 takes HSE06's band edges. The defect wasn't calculated in DD-RSH-CAM.", "Across a series of dopants on Se's site in this crystal, r²SCAN+rVV10 and HSE06 mostly agree on the trend of the levels that both give as values. Among 6 dopants, 19 pairs of those levels have the same charges and lie at least 5% of the gap apart in some functional, and both put 18 of these pairs in the same order. That leaves out any level that one of them doesn't settle, on which they may agree less. On whether a dopant can turn positive, negative, both or neither anywhere in the gap, they agree for 8 of the 8 whose stable charges both give. DD-RSH-CAM has too few of those levels to be compared."]}, "run_times": {"this_property": ["Our DFT code, r²SCAN single point, 2 runs (6 atoms): 4 s (363 k-points) and 6 s (98 k-points) on 4 vCPUs.", "Our DFT code, r²SCAN single point with band energies, 3 runs (6 atoms): from 4 s (98 k-points, bands at 27 k-points) to 15 s (243 k-points, bands at 4 k-points) on 4 vCPUs, summing to 28 s.", "Our DFT code, HSE06 single point with band energies (6 atoms, 128 k-points, bands at 3 k-points): 21 s on 16 vCPUs (AMD EPYC).", "Our DFT code, r²SCAN DFPT Γ-point phonons, permittivity and Born charges with their ground state (6 atoms, 128 k-points, further k-points of its own for the field's response): 44 s on 4 vCPUs (AMD EPYC 9R45).", "pydefect, finite-size charge corrections, 21 runs: 2 to 3 s each on 4 vCPUs (AMD EPYC), summing to 44 s.", "Its runs, timed or not, include those on the perfect crystal, and any on an element, but not those behind its hull of competing phases."]}}